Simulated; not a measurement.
{"fragment": "SiH3Cl", "formula": "SiH3Cl", "face": "C49-TiSi₂(021)", "about": "Part of a network of reactions for the thermal atomic layer deposition of TiSi2 on itself. The slab was cut from the crystal at rev-vdW-DF2's lattice (a = 3.537, b = 13.585, c = 3.572 Å), and is 8.6 Å thick, with its lowest 56% of atoms held and Si outermost. In rev-vdW-DF2 it had the lowest surface energy, by only 0.1%, of 34 endings of 9 low-index faces that aren't polar, each in its smallest cell, at chemical potentials midway between those of the film's equilibria with its two neighbouring solids. In rev-vdW-DF2's tests of this slab with Cl, CO and an adatom, a finer k-mesh than the energies' moved an energy of adsorption by up to 0.010 eV (0.7%), a wider cell (where the site was the same) by 0.01 eV (0.8%), and more held layers by 0.04 eV (3.3%), where the percentages are of those energies' mean size. By rev-vdW-DF2's static energies this ending would take up more Si even at the film's Si-poor limit, so a lone fragment here binds to a face that would probably be partly covered. The solid TiSi2 of a cycle's reactions is the usual form, against which this one's static energy is -0.015 eV an atom in rev-vdW-DF2. The film is taken to be this form of the crystal, though it may grow in another, or be amorphous.", "method": "Plane-wave PAW DFT. rev-vdW-DF2 made the structures and vibrations, from starts that learned potentials proposed, and r²SCAN+rVV10, optB88-vdW and RPBE are single points on those structures. optB88-vdW is close kin to rev-vdW-DF2, so their agreement shows little, and RPBE has no dispersion, so it binds large fragments too weakly. A star marks what is adsorbed. Each fragment is alone in its cell on a clean face, where a film that grows is crowded and rough. Energies are electronic, with no zero-point energy unless they say so. The slab is Ti30Si60, with its lowest 50 atoms held, in a cell of 1.36 nm² by 25 Å, with a dipole correction. Its k-mesh is 2×2 shifted for structures and 3×3 for energies, which are extrapolated from a Gaussian smearing of 0.2 eV. Each energy had a search for lower electronic states. rev-vdW-DF2's also tested for a magnet, and the other methods have spin only where it found one. Free molecules and solids were relaxed in rev-vdW-DF2 too, in cells and meshes of their own, and each method has one cutoff for them and the slab. Atoms count as bonded within 1.22 times the sum of their covalent radii plus 0.1 Å, and hollows of different stacking aren't told apart. Wavenumbers are with the slab held still, so by the reduced mass the stretch of a bond to one of its atoms is too low, by up to about half where that atom is much the lighter.", "search": "The learned potential PET-MAD relaxed 40 starts, which were made by bringing the free molecule down onto the face, so a form that lies behind a barrier isn't among them. It then tried 16 changes to the lowest. Another learned potential relaxed 96 more starts. DFT relaxed 5 of the proposed structures.", "known_errors": ["Against 9 binding energies of H, O and small molecules on Ru, Rh and Ir, derived from measurements, the mean absolute error was 0.33 eV (29% of the mean size) in rev-vdW-DF2, 0.49 (43%) in r²SCAN+rVV10, 0.33 (29%) in optB88-vdW and 0.29 (25%) in RPBE. In rev-vdW-DF2, all of them were too strong. RPBE's error is mostly that of NH₃ and two alkanes, which it binds too weakly or not at all. In rev-vdW-DF2, 7 differences between them of over 0.2 eV (0.61 on average) were 25% off, and 100% had the right sign. So rev-vdW-DF2 missed our pass mark (0.2 eV and 25%, with differences under 50% off and 85% right in sign). Trends between faces are barely tested. No measured case had a halogen, a precursor or a large ligand, or was on Mo or a compound.", "A random 75 early fragments were searched again, about three times as hard and from another seed. In rev-vdW-DF2 that found a state over 0.1 eV lower (3% of a mean formation energy) in 6 of them, by at most 0.8 eV. The larger ones among them had had about 50 to 65 starts on PET-MAD, where later ones have 112."], "adsorption_energy_eV": {"reaction": "SiH3Cl(g) → SiH3Cl*", "rev-vdW-DF2": -0.41, "r²SCAN+rVV10": -0.4, "optB88-vdW": -0.39, "RPBE": 0.22, "range": "0.63 eV, 177% of their mean size (0.02 eV without RPBE)", "signs": "differ, but only by RPBE's"}, "formation_energy_eV": {"reaction": "SiH4(g) + HCl(g) → SiH3Cl* + H2(g)", "rev-vdW-DF2": -1.16, "r²SCAN+rVV10": -1.19, "optB88-vdW": -1.18, "RPBE": -0.46, "range": "0.73 eV, 73% of their mean size (0.03 eV without RPBE)", "signs": "agree"}, "desorption": {"about": "Whole, by detailed balance with an ideal gas, assuming that every collision sticks with no barrier, on 15 sites a nm². It may react sooner. The adsorbate's atoms vibrate harmonically on a rigid slab, with imaginary modes and those under 50 cm⁻¹ raised to that, which understates the entropy of what is loosely bound.", "°C": [200, 300, 400], "rev-vdW-DF2_zero_point_change_on_adsorbing_eV": 0.01, "free_energy_of_adsorption_at_10_Pa_eV": {"rev-vdW-DF2": [0.76, 0.99, 1.22], "r²SCAN+rVV10": [0.76, 1.0, 1.22], "optB88-vdW": [0.77, 1.01, 1.24]}, "log10_rate_constant_per_s": {"rev-vdW-DF2": [12.1, 12.7, 13.1], "r²SCAN+rVV10": [12.1, 12.7, 13.1], "optB88-vdW": [12.2, 12.8, 13.2], "range": [0.1, 0.1, 0.1]}, "unbound_at_this_structure_or_too_weakly_bound_for_a_rate_in": ["RPBE"]}, "in_rev-vdW-DF2": {"bonded": "Si to 1 Si and 1 Ti; H to 1 Ti", "bonds_to_the_slab_Å": {"Si1–Si(s)": [2.9], "Si1–Ti(s)": [3.04], "H3–Ti(s)": [1.88]}, "own_bonds_Å": {"Si1–H2": 1.48, "Si1–H3": 1.55, "Si1–H4": 1.49, "Si1–Cl5": 2.11}, "bader_charge_e": -0.17, "bader_charges_e": {"Si1": 2.54, "H2": -0.64, "H3": -0.69, "H4": -0.64, "Cl5": -0.75}, "work_function_eV": {"clean": 4.95, "with_it": 5.14}, "d_band_centre_of_the_bonded_atoms_when_clean_eV": 1.01, "largest_move_of_a_slab_atom_Å": 0.13, "wavenumbers_cm-1": "25 41 66 125 185 315 444 617 710 732 820 1069 1835 2162 2193", "poses_and_their_eV_above_it_on_the_structures_mesh": [["Si to 1 Si and 1 Ti; H to 1 Ti", 0.0], ["Si to 1 Ti; H to 1 Ti", 0.1]], "structure_Å": "Si1 0.00 0.00 1.95; H2 0.63 -1.34 1.86; H3 0.19 1.13 0.90; H4 -1.40 0.05 2.43; Cl5 1.14 1.02 3.39; Ti(s) 0.38 0.84 -0.95; Si(s) -1.35 -1.16 -0.35"}, "run_times": ["a search for a fragment's poses with the learned potential PET-MAD (95 atoms): 356 s on 16 vCPUs (Intel Xeon).", "relaxations with a learned potential, and not DFT (95 atoms): 8 s on one shared H100.", "rev-vdW-DF2 relaxation of a slab, 6 runs (90 to 95 atoms): 52 to 269 s each on 16 vCPUs (AMD EPYC, Intel Xeon).", "rev-vdW-DF2 single point on a slab, with a search for lower electronic states, 4 runs (90 to 95 atoms): 31 to 381 s each on 16 vCPUs (AMD EPYC, Intel Xeon).", "r²SCAN+rVV10 single point on a slab, with a search for lower electronic states, 2 runs (90 to 95 atoms): 112 to 119 s each on 16 vCPUs (AMD EPYC).", "optB88-vdW single point on a slab, with a search for lower electronic states, 2 runs (90 to 95 atoms): 33 to 44 s each on 16 vCPUs (AMD EPYC).", "RPBE single point on a slab, with a search for lower electronic states, 2 runs (90 to 95 atoms): 44 to 99 s each on 16 vCPUs (AMD EPYC, Intel Xeon).", "rev-vdW-DF2 force constants of an adsorbate by finite differences in the DFT code (95 atoms): 507 s on 16 vCPUs (AMD EPYC)."]}